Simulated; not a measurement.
{"formula": "NaLaUS4", "space_group": "Imma", "property": "effective masses", "method": {"name": "r²SCAN+rVV10 without spin–orbit coupling or phonons, as the bare bands' conductivity masses, averaged over each edge's carriers at 300 K", "program": "The DFT code and BoltzTraP2 26.3.1", "known_error": "Our tests don't cover masses that fail their checks, or that are from a gap under 0.1 eV."}, "notes": ["In reality an actinide's 5f bands are much changed by spin–orbit coupling and by correlation, which are left out, so the figures for any edge that is made of them are only a rough guide.", "The remaining notes are on the crystal's structure and ground state.", "A partly filled 5f shell has several states in r²SCAN, and a calculation can end in one that is up to 0.1 eV per atom above the lowest, with another gap and another ranking of the magnetic orders.", "The ground state's moments on uranium are the spins alone, without the orbital moments that spin–orbit coupling brings. The real moments on uranium, and their order, may be quite different, or they may vanish.", "r²SCAN puts the filled 5f levels of uranium too high and the empty ones too low, so the real gap may be much wider than r²SCAN's.", "r²SCAN+rVV10 can choose the wrong magnetic order, or give one to a crystal that really has none."], "caution": "Some of these results are doubtful; see the notes after them.", "structure": {"cell": {"a": 8.196, "b": 8.403, "c": 11.815}, "sites": [["Na", "4e", 0, 0.25, 0.6229], ["La", "4a", 0, 0, 0], ["U", "4c", 0.25, 0.25, 0.25], ["S", "8h", 0, 0.0339, 0.2441], ["S", "8i", 0.2365, 0.25, 0.0224]], "relaxed_in": "r²SCAN+rVV10", "starting_structure": "a calculated one from the Alexandria database"}, "values": {"electron_mass_mₑ": null, "hole_mass_mₑ": null}, "ground_state": {"method": "r²SCAN+rVV10", "program": "dft", "energy_above_hull_meV_per_atom": 127, "magnetic_order": "ferromagnetic", "kind_of_order_is_decided_in_this_method": false}, "notes_on_the_results": {"notes": ["Carrier masses, by BoltzTraP2 on the DFT code's bands in r²SCAN+rVV10 without spin–orbit coupling, whose gap is 0.09 eV. They are averaged over the carriers in all of a band edge's valleys at 300 K, with one relaxation time. Below, k is in the reciprocal axes of the conventional cell. The figures in these notes are only a guide, and aren't given as values.", "Electrons, whose edge lies at the zone-boundary point k = (0, 0, 1): 3.08 mₑ along b, 3.66 along c and 6.42 along a, with a harmonic mean of 3.98. Their density-of-states mass, that of one band with both spins which would hold as many carriers as all their valleys do, is 3.22 mₑ. At the edge's own wavevector, the next band of its spin lies 0.04 eV higher. Among the states within 0.1 eV of the edge, that vertical distance falls to about 0.01 eV. The other spin's edge lies about 0.87 eV higher.", "Holes, whose edge lies at Γ: 0.92 mₑ along a, 1.54 along c and 1.80 along b, with a harmonic mean of 1.31. Their density-of-states mass, that of one band with both spins which would hold as many carriers as all their valleys do, is 0.77 mₑ. At the edge's own wavevector, the next band of its spin lies 0.72 eV lower. Among the states within 0.1 eV of the edge, that vertical distance falls to about 0.61 eV. The other spin's edge lies about 1.98 eV lower.", "With a gap under 0.1 eV the masses are unsure, since a slight error in the levels could close it, or change a light mass greatly.", "The remaining notes are on the crystal's structure and ground state.", "The magnetic order is undecided, since the lowest states are too close to rank with confidence.", "The gap depends on the order: in r²SCAN+rVV10 and on the same k-points, another state, with opposed spins and no net moment, has a gap of 0.28 eV."]}, "run_times": {"this_property": ["r²SCAN+rVV10 single point with band energies, 5 runs (14 atoms, 6×6×6 k-mesh, spin-polarised): from 22 s (bands at 27 k-points) to 42 s (bands at 320 k-points) on 16 vCPUs (AMD EPYC), summing to 2.7 min.", "BoltzTraP2, band interpolation and Boltzmann transport (14 atoms, 5 bands, 359 irreducible k-points): 5 s on 4 vCPUs (AMD EPYC).", "Together these used 43 vCPU-minutes."]}}